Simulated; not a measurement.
{"formula": "Hf2RhGe2", "space_group": "P4/mbm", "property": "optical response and colour of a metal", "method": {"name": "r²SCAN", "program": "dft", "known_error": "In our tests on 21 metals, its reflectance near 633 nm missed the measured one by 4 percentage points in the median, but by 19 to 28 in copper, TiN and AuAl₂, and in an earlier test by 38 in VN."}, "notes": ["The spectrum is that of independent particles, without local fields or spin–orbit coupling. The free electrons' damping isn't calculated, but taken as 0.1 eV. The transitions between bands are smeared by 0.1 eV, and their lifetimes, which would smooth peaks and dips, are left out.", "A reflectance is a flat surface's at normal incidence, and the colour is that of its mirror reflection in daylight. They and ε are means over polarisations. The film is free-standing and has that mean ε, and the sunlight is AM1.5G. The sphere is far smaller than the wavelength, and a value for a range is a mean over photon energy.", "The lowest plasmon is taken as the first energy at which ε₁ rises through zero with an ε₂ under 2, or under 5 if that zero is sharp. The strongest peak of energy loss can lie far higher. Over 8 eV ε₁ often grazes zero, so the plasmon can be many eV wide, and another zero could have counted. Its energy hasn't been tested against measurement."], "values": {"unscreened_plasma_energy_of_free_electrons_eV": 2.18, "least_unscreened_plasma_energy_over_polarisations_eV": 1.41, "polarisation_of_plasmon_and_onset": "along c", "lowest_plasmon_eV": 16.73, "interband_onset_eV": null, "reflectance_percent": {"450 nm": 50, "550 nm": 47, "633 nm": 49, "650 nm": 50}, "permittivity_at_633_nm": {"ε1": 8.9, "ε2": 19}, "interband_ε2": {"0.5 eV": 10, "0.75 eV": 24, "1 eV": 24, "1.25 eV": 24, "1.5 eV": 20, "2 eV": 18, "3 eV": 18, "5 eV": 11}, "colour_CIELAB": {"L*": 74, "a*": 2, "b*": -3, "C*": 3}, "sunlight_absorbed_by_an_opaque_piece_percent": 49, "daylight_through_a_10_nm_film_percent": 23, "width_of_hyperbolic_range_eV": 0.05, "absorption_of_a_small_sphere_in_water_um2_per_um3": {"400 to 700 nm": 11, "700 to 1350 nm": 3.8}, "mean_interband_ε2_from_800_to_2500_nm": 22}, "structure": {"cell": {"a": 6.406, "c": 4.158}, "sites": [["Hf", "4g", 0.1685, 0.6685, 0], ["Rh", "2b", 0, 0, 0.5], ["Ge", "4h", 0.3615, 0.8615, 0.5]], "relaxed_in": "r²SCAN", "starting_structure": "a calculated one from the Alexandria database"}, "ground_state": {"method": "r²SCAN", "program": "dft", "energy_above_hull_meV_per_atom": 33, "magnetic_order": "none"}, "notes_on_the_results": {"notes": ["The free electrons' plasma energy is 2.18 eV (1.4 across c and 3.2 along c). The plasmon is given for light polarised along c, where the crystal conducts best. That polarisation's ε₁ first rises through zero at 0.46 eV, but with an ε₂ of 15 that is too damped to count as a plasmon. The lowest zero that is sharp, or has little loss, is the plasmon at 16.73 eV.", "Up to 8 eV, the mean ε₂ of the transitions between bands has local peaks of 25 at 0.9 eV and 23 at 2.7 eV. For light polarised along c, the ε₂ of the transitions between bands is already over 1 at 0.3 eV, the lowest energy that is looked at, so no onset is given. A clear window, in which it stays under 1 just above the plasmon, is looked for only where the plasmon lies under 5 eV.", "The absorption of a small sphere of it in water has no strong, clear peak between 0.5 and 5 eV, but rises to 41 μm² per μm³ by 5 eV. The sphere's plasmon needs ε₁ near −3.5 and a small ε₂.", "From 0.36 eV to 0.41 eV the crystal is hyperbolic: ε₁ is negative for one polarisation and positive for another, and in both larger in size than ε₂. The loss matters least at 0.38 eV, where ε is 19 + 14i across c and −29 + 21i along c. Its lower end is set by the positive ε₁, and just beyond it ε is 15 + 17i across c. Its upper end is set by the negative ε₁, and just beyond it ε is −14 + 17i along c."]}, "run_times": {"this_property": ["r²SCAN single point with independent-particle optics (10 atoms, 350 k-points, 175-point k-mesh for the optics, 179 bands, k·p interpolation between the k-points): 72 s on 4 vCPUs (Intel Xeon)."]}}